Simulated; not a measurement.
{"formula": "MnFeRh4Ga2", "space_group": "P4/mmm", "property": "Bader charges", "method": {"name": "r²SCAN, with Bader's analysis of the density", "program": "our DFT code", "known_error": "In our tests on over 100 crystals, our DFT code's and VASP's mean charges of an element differed by 0.01 e in the median, and by about 0.3 e at most, in perchlorates, where our DFT code's match a calculation with all the electrons."}, "notes": ["A Bader charge is not an oxidation state: in a salt it's usually smaller, and in an alloy it also counts how the atoms share the space.", "Our own script averages the atoms' charges, and gives any maximum of the density on a bond between two like atoms of a non-metal or metalloid to those atoms.", "Electrons between the atoms, as in an electride, count as an atom's unless the density has a maximum there.", "The remaining notes are on the crystal's structure and ground state.", "r²SCAN can give a metal moments that are too large, or that the real one lacks, and can choose the wrong order."], "values": {"mean_charges_e": {"Mn": 0.86, "Fe": 0.76, "Rh": -0.68, "Ga": 0.56}, "mean_basin_volumes_Å3": {"Mn": 10.0, "Fe": 10.0, "Rh": 16.5, "Ga": 11.2}}, "structure": {"cell": {"a": 4.244, "c": 6.006}, "sites": [["Mn", "1a", 0, 0, 0], ["Fe", "1d", 0.5, 0.5, 0.5], ["Rh", "4i", 0, 0.5, 0.2544], ["Ga", "1b", 0, 0, 0.5], ["Ga", "1c", 0.5, 0.5, 0]], "relaxed_in": "r²SCAN", "starting_structure": "a calculated one from the Open Quantum Materials Database"}, "ground_state": {"method": "r²SCAN", "program": "our DFT code", "energy_above_hull_meV_per_atom": 0, "magnetic_order": "ferromagnetic"}, "run_times": {"this_property": ["Our DFT code, r²SCAN single point with Bader charges (8 atoms, 768 k-points, spin-polarised): 65 s on 4 vCPUs (AMD EPYC)."]}}